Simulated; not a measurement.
{"formula": "Na2ZnS2", "space_group": "Ibam", "property": "relaxed structure and formation energy", "method": {"name": "r²SCAN", "program": "dft", "known_error": "On compounds other than oxides and halides in our tests, it missed measured formation enthalpies by 0.06 eV per atom and volumes by 1.6% on average. Its competing phases and elements may have used one too. Put on one zero, their energies agreed within 0.13 meV per atom in nine of ten, but about one magnetic run in fifty ended in another state."}, "notes": ["A learned potential took the relaxation's first steps, and DFT finished it. No distortion of lower symmetry was looked for, except any that an order of spins or orbitals brings, so the crystal may be unstable against one.", "The hull is built from a list of measured and predicted phases of these elements, in the same method. Most of those were relaxed by a learned potential and then loosely by DFT, which in a few left the potential's cell as it was.", "The formation energy is relative to bcc Na, hcp Zn and orthorhombic S₈.", "The gap in r²SCAN is typically 20 to 30% too narrow, by our tests."], "values": {"formation_energy_eV_per_atom": -1.174, "energy_above_hull_meV_per_atom": 10, "cohesive_energy_eV_per_atom": 3.08, "band_gap_eV": 3.1, "gap_is_direct": true, "least_direct_gap_eV": 3.1, "density_g_per_cm3": 2.8, "volume_Å3_per_atom": 20.85, "magnetic_order": "none", "dimensions_of_bonding": 3, "is_polar": false, "nearest_neighbours_Å": {"Zn–S": 2.36, "Na–S": 2.77}, "neighbours": {"Na": "5 S at 2.77 to 3.07 Å [NaS₅ square pyramid; 1 more S at 3.59 Å]", "Zn": "4 S at 2.36 Å [ZnS₄ tetrahedron, angles 103 to 116°]", "S": "2 Zn at 2.36 Å (77° apart) and 5 Na at 2.77 to 3.07 Å"}, "shortest_distances_of_other_pairs_Å": {"Zn–Zn": 2.93, "Na–Zn": 3.09, "Na–Na": 3.52}, "lowest_mixture_of_other_formulas": [{"formula": "Na4Zn3S5", "space_group": "Pnma", "share_of_atoms": 0.686, "formation_energy_eV_per_atom": -1.154, "structure_is_from": "the Materials Project"}, {"formula": "Na6ZnS4", "space_group": "P6_3mc", "share_of_atoms": 0.314, "formation_energy_eV_per_atom": -1.249, "structure_is_from": "the Materials Project"}], "energy_above_that_mixture_meV_per_atom": 10}, "structure": {"cell": {"a": 6.377, "b": 11.155, "c": 5.863}, "sites": [["Na", "8j", 0.1532, 0.3578, 0], ["Zn", "4a", 0, 0, 0.25], ["S", "8j", 0.2136, 0.1116, 0]], "relaxed_in": "r²SCAN", "before_relaxation": {"source": "a calculated one from the Materials Project", "space_group": "Ibam", "cell": {"a": 6.381, "b": 11.14, "c": 5.848}, "sites": [["Na", "8j", 0.1524, 0.3582, 0], ["Zn", "4a", 0, 0, 0.25], ["S", "8j", 0.214, 0.1117, 0]]}}, "notes_on_the_results": {"notes": ["Through its 5 S, Na shares edges with 7 Na and 2 Zn, and corners with 6 Na (Na–S–Na 91 to 171°) and 6 Zn. Through its 4 S, Zn shares edges with 4 Na and 2 Zn, and corners with 12 Na.", "Another structure of this formula, one from the Materials Project in space group P2_1/c, lies 4 meV per atom below the crystal, which counts as a tie, and its volume is about 2% larger.", "The relaxed crystal is itself among the listed phases, one from the Materials Project, and the Materials Project or the COD lists a sample in its space group.", "No moments survive from a start with parallel spins.", "The band gap is direct, at Γ."]}, "run_times": {"relaxation_and_ground_state": ["r²SCAN single point, 2 runs (10 atoms): 11 s (48 k-points, spin-polarised) and 15 s (200 k-points) on 4 vCPUs (AMD EPYC).", "r²SCAN relaxation (10 atoms, 48 k-points, 4 steps): 8 s on 4 vCPUs (AMD EPYC).", "r²SCAN single point with band energies, 2 runs (10 atoms, 48 k-points): 7 s (bands at 4 k-points) and 13 s (bands at 76 k-points) on 4 vCPUs (AMD EPYC).", "Together these used 3.6 vCPU-minutes."]}}